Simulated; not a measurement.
{"formula": "Pd3Bi", "space_group": "P6_3/mmc", "property": "electric field gradients and quadrupole couplings", "method": {"name": "r²SCAN", "program": "our DFT code", "known_error": "In our tests on 74 crystals, 83 quadrupole couplings of various elements lay typically 10% from the measured ones, and within 25% four times in five, though small ones can be far off."}, "notes": ["The gradients are for atoms at rest. Vzz is the tensor's principal value of largest size. A coupling is the size of eQVzz/h, for the isotope's tabulated quadrupole moment Q (Stone, IAEA, INDC(NDS)-0833, 2021, and for Bi arXiv:2503.19488). The gradients are calculated with harder PAW data than usual, which can change the gradients at elements other than Bi by about a tenth.", "Spin–orbit coupling is left out, which can move the gradients at and beside Bi. In our tests it moved some heavy elements' by next to nothing, and Bi's in Bi₂Se₃ by over half.", "The gradient at Pd is what is left of large parts that cancel. In our repeats of gradients over 0.3 × 10²¹ V/m² that passed our other checks, our DFT code's and VASP's sizes differed by over a quarter at 3 of 36 sites of Pd and 12 of 55 of Pt."], "caution": "Some of these results are doubtful; see the notes after them.", "values": {"sites": {"Pd": {"Vzz_1e21_V_per_m2": 3.35, "asymmetry": 0.07, "isotope": "105Pd", "quadrupole_coupling_size_MHz": 53.5, "highest_NQR_line_MHz": 16.0}, "Bi": {"Vzz_1e21_V_per_m2": -9.4, "asymmetry": 0.0, "Vzz_axis": "along c", "isotope": "209Bi", "quadrupole_coupling_size_MHz": 95.9, "highest_NQR_line_MHz": 16.0}}}, "structure": {"cell": {"a": 5.791, "c": 4.758}, "sites": [["Pd", "6h", 0.8363, 0.6726, 0.25], ["Bi", "2c", "1/3", "2/3", 0.25]], "relaxed_in": "r²SCAN", "starting_structure": "a calculated one from the Alexandria database"}, "ground_state": {"method": "r²SCAN", "program": "our DFT code", "energy_above_hull_meV_per_atom": 28, "magnetic_order": "none"}, "notes_on_the_results": {"notes": ["By Löwdin's projections, Bi's p orbital along the axis of Vzz holds 1.08 electrons, and the two across it 1.01 each on average. These counts move charge from anions to cations, so they compare only between sites with like neighbours, and to about 0.03 electron. In our tests an imbalance of under 0.2 electron followed the gradient poorly.", "At Pd, a coarser mesh of k-points may change the gradient by up to a quarter, or by 0.04 × 10²¹ V/m² where it is small.", "The remaining notes are on the crystal's structure and ground state.", "The crystal lies 28 meV per atom above another structure of this formula, one from the Materials Project in space group Pmma."]}, "run_times": {"this_property": ["Our DFT code, r²SCAN single point with electric field gradients (8 atoms, 3,332 k-points, 800 eV cutoff): 30 s on 16 vCPUs (Intel Xeon).", "Our DFT code, r²SCAN single point with electric field gradients (8 atoms, 1,694 k-points, 800 eV cutoff): 47 s on 4 vCPUs (Intel Xeon).", "Our DFT code, r²SCAN single point (8 atoms, 891 k-points): 26 s on 4 vCPUs (Intel Xeon).", "Together these used 13 vCPU-minutes."]}}